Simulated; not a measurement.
{"formula": "Co2FeGeO6", "space_group": "R3", "property": "refractive index and optical absorption", "method": {"name": "r²SCAN+U by independent particles, moved to HSE06's gap, without excitons, local fields, phonons or spin–orbit coupling", "program": "dft", "known_error": "We have no test on magnets, and in our tests on 54 other crystals with direct gaps over 1.2 eV, it missed the refractive index measured below the gap by 3% on average."}, "notes": ["In a magnet one shift for all transitions is crude, and those within an ion's own shell, which colour many such crystals, are missing.", "The onsets share the error of HSE06's gap. In our tests on 44 magnetic insulators of 3d metals, HSE06 missed the measured gap, mostly an edge of absorption, by 0.7 eV on average, and was usually too wide.", "The remaining notes are on the crystal's structure and ground state.", "In our tests on oxides, the gap in r²SCAN with a U missed measured ones by 0.5 eV on average, and was about as often too wide as too narrow.", "r²SCAN+U can choose the wrong magnetic order, or give one to a crystal that really has none."], "structure": {"cell": {"a": 4.945, "c": 13.596}, "sites": [["Co", "3a", 0, 0, 0], ["Co", "3a", 0, 0, 0.4787], ["Fe", "3a", 0, 0, 0.2016], ["Ge", "3a", 0, 0, 0.6863], ["O", "9b", 0.0085, 0.6972, 0.5975], ["O", "9b", 0.0465, 0.3499, 0.7534]], "relaxed_in": "r²SCAN+U (U = 2.3 eV on Co and 2.5 eV on Fe)", "starting_structure": "a calculated one from the Alexandria database"}, "values": {"refractive_index_at_long_wavelengths": 2.27, "electronic_permittivity": 5.14, "refractive_index_at_589_nm": 2.39, "refractive_index_at_589_nm_by_polarisation": {"across c": 2.41, "along c": 2.35}, "birefringence_at_long_wavelengths": 0.053, "birefringence_at_589_nm": 0.061, "abbe_number": 12, "onset_of_direct_absorption_at_1_per_μm_eV": 3.07, "onset_above_band_gap_eV": 0.1, "onset_of_direct_absorption_at_10_per_μm_eV": 3.29, "direct_absorption_at_589_nm_per_μm": 0, "efficiency_of_an_ideal_solar_cell_0.5_μm_thick_by_direct_absorption_percent": 3.6}, "ground_state": {"method": "r²SCAN+U", "program": "dft", "energy_above_hull_meV_per_atom": 41, "magnetic_order": "antiferromagnetic"}, "notes_on_the_results": {"notes": ["Every transition is moved up by 0.86 eV, which makes the least direct gap 3.07 eV, as in HSE06. The band gap in HSE06 is 2.96 eV, and without phonons nothing is absorbed between the two.", "The transition across r²SCAN+U's least direct gap is weak: its Kane energy 2|p|²/m is 0.03 eV, as a mean over polarisations (0.02 across c and 0.05 along c). No transition at that point up to 3.0 eV higher has a mean Kane energy of 1 eV.", "Up to 10 eV, the mean ε₂, smoothed by 0.1 eV, has peaks of 1.9 at 3.4 eV, 4.6 at 4.2 eV and 5.5 at 6.0 eV.", "Sunlight (AM1.5G) offers 2.1 mA/cm² above the band gap of 2.96 eV, of which a film 500 nm thick on a mirror, with no reflection at its front, absorbs 1.5 by direct transitions. With only the radiative loss of a perfect absorber with that gap, a film's efficiency would be 3.6%."]}, "run_times": {"this_property": ["HSE06 single point with band energies (20 atoms, 49 k-points, bands at 6 k-points, spin-polarised): 82 s on 16 vCPUs (AMD EPYC).", "r²SCAN+U single point with independent-particle optics (20 atoms, 256 k-points, 178 bands, k·p interpolation between the k-points, spin-polarised): 87 s on 16 vCPUs (AMD EPYC).", "r²SCAN+U single point with independent-particle optics (20 atoms, 256 k-points, 1 k-point for the optics, 57 empty bands, spin-polarised): 55 s on 16 vCPUs (AMD EPYC).", "Together these used 60 vCPU-minutes."]}}